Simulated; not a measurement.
{"formula": "Rb4PbU3S12", "space_group": "Im-3m", "property": "refractive index and optical absorption", "method": {"name": "r²SCAN+rVV10 by independent particles, moved to HSE06's gap, without excitons, local fields, phonons or spin–orbit coupling", "program": "dft", "known_error": "In our tests on 54 crystals with direct gaps over 1.2 eV, it missed the refractive index measured below the gap by 3% on average, while Abbe numbers were about a quarter too high, and absorption near the edge was often only half the measured."}, "notes": ["The onsets share the error of HSE06's gap. In our three tests on gaps that end in an empty f level, HSE06 without spin–orbit coupling lay 0 to 1.1 eV above the measured optical gap.", "The remaining notes are on the crystal's structure and ground state.", "The ground state's two gaps alone don't show whether spin–orbit coupling has inverted the bands.", "Without spin–orbit coupling, the gap in r²SCAN+rVV10 of a compound of Pb, Bi or Po can be far wider than the real one, as it is in PbTe and Bi₂Te₃.", "With spin–orbit coupling a gap in r²SCAN+rVV10 is usually too narrow, unless the bands are inverted, so it needn't be nearer the real one than the gap without."], "caution": "Some of these results are doubtful; see the notes after them.", "values": {"refractive_index_at_long_wavelengths": 3.11, "electronic_permittivity": 9.66, "refractive_index_at_589_nm": 2.77, "abbe_number": null, "onset_of_direct_absorption_at_1_per_μm_eV": 1.28, "onset_above_band_gap_eV": 0.0, "onset_of_direct_absorption_at_10_per_μm_eV": 1.36, "direct_absorption_at_589_nm_per_μm": 31, "efficiency_of_an_ideal_solar_cell_0.5_μm_thick_by_direct_absorption_percent": 32.9}, "structure": {"cell": {"a": 10.413}, "sites": [["Rb", "8c", 0.25, 0.25, 0.25], ["Pb", "2a", 0, 0, 0], ["U", "6b", 0, 0.5, 0.5], ["S", "12d", 0.25, 0, 0.5], ["S", "12e", 0.2671, 0, 0]], "relaxed_in": "r²SCAN+rVV10", "starting_structure": "a calculated one from the Alexandria database"}, "ground_state": {"method": "r²SCAN+rVV10", "program": "dft", "energy_above_hull_meV_per_atom": 68, "magnetic_order": "none"}, "notes_on_the_results": {"notes": ["Every transition is moved up by 0.57 eV, which makes the least direct gap 1.28 eV, as in HSE06. That is also its band gap. The calculated cell is nearly 4 copies of a smaller one, whose bands it folds together, so the least direct gap here may be an indirect gap of that smaller cell.", "The transition across r²SCAN+rVV10's least direct gap, at Γ in this cell's folded zone, is weak: its Kane energy 2|p|²/m is 0.39 eV, as a mean over polarisations. Several states lie at each end, and the Kane energy is summed over those at one end. The first transition at that point whose mean Kane energy is 1 eV or more lies 0.43 eV higher. But absorption is strong just above that gap, so the transition across the least direct gap doesn't describe the edge.", "Up to 8 eV, the mean ε₂, smoothed by 0.1 eV, has peaks of 9.7 at 1.5 eV, 5.8 at 3.2 eV, 8.1 at 4.5 eV and 6.5 at 5.9 eV.", "Light of 589 nm lies above the direct gap, so the index there is the real part of a complex one, which we haven't tested and which can change fast with the wavelength. The index doesn't rise from 656 nm to 486, where it is 3.15 and 2.62, so it has no Abbe number.", "Sunlight (AM1.5G) offers 36.3 mA/cm² above the band gap of 1.28 eV, of which a film 500 nm thick on a mirror, with no reflection at its front, absorbs 36.2. With only the radiative loss of a perfect absorber with that gap, a film's efficiency would be 32.9%.", "With an empty 5f shell, the real absorption can begin far under HSE06's gap. UO₃'s begins about 1 eV under it (Wei et al., Chem. Sci. 16, 6744, 2025), and uranyl salts absorb from 2.5 eV (Skrodzki et al., Sci. Rep. 8, 11629, 2018), though our HSE06 gives UO₂F₂ a gap of 5.0 eV. If p, d or f levels of Pb and uranium form a band edge, spin–orbit coupling mixes them, which can brighten a weak or forbidden transition, though not one that parity forbids. r²SCAN+rVV10 misplaces the f levels of uranium, so the transitions from or to them are unreliable.", "Spin–orbit coupling, which is left out, narrows the band gap by 0.45 eV, and may move the onsets by as much. A solar cell's efficiency could be far from this one.", "Spin–orbit coupling may invert these bands, which would make this spectrum's edge false."]}, "run_times": {"this_property": ["HSE06 single point with band energies (20 atoms, 3×3×3 k-mesh, bands at 5 k-points): 2.7 min on 16 vCPUs (Intel Xeon).", "r²SCAN+rVV10 single point with independent-particle optics (20 atoms, 4×4×4 k-mesh, 218 bands, k·p interpolation between the k-points): 2.7 min on 4 vCPUs (Intel Xeon).", "r²SCAN+rVV10 single point with independent-particle optics (20 atoms, 4×4×4 k-mesh, 1 k-point for the optics, 67 empty bands): 84 s on 4 vCPUs (Intel Xeon).", "Together these used 59 vCPU-minutes."]}}